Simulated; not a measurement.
{"formula": "La", "space_group": "P6_3/mmc", "property": "plasma frequency and Fermi velocity", "method": {"name": "r²SCAN", "program": "The DFT code and BoltzTraP2 26.3.1", "known_error": "In our tests on 28 metals, its plasma frequencies missed the measured ones by 13% in the median and were mostly too high, most of all in the magnets Fe and FeSn, at 1.7 and 2.6 times the measured."}, "notes": ["BoltzTraP2 interpolated the bands from 684 irreducible k-points. The sums over the Fermi surface are at 300 K, without spin–orbit coupling. The plasma frequency is Drude's, unscreened. All electrons are taken to have one mean free path λ, which isn't calculated. Correlations that make electrons heavier are left out."], "structure": {"cell": {"a": 3.781, "c": 12.035}, "sites": [["La", "2a", 0, 0, 0], ["La", "2c", "1/3", "2/3", 0.25]], "relaxed_in": "r²SCAN", "starting_structure": "a measured one from the Crystallography Open Database"}, "values": {"plasma_frequency_eV": 3.86, "rms_fermi_velocity_1e5_m_per_s": 3.56, "resistivity_times_mean_free_path_1e-16_ohm_m2": 13.0, "lowest_plasma_frequency_eV": 3.59, "highest_plasma_frequency_eV": 4.34, "resistivity_times_mean_free_path_along_best_axis_1e-16_ohm_m2": 11.7, "resistivity_times_mean_free_path_along_worst_axis_1e-16_ohm_m2": 13.8}, "ground_state": {"method": "r²SCAN", "program": "dft", "energy_above_hull_meV_per_atom": 0, "magnetic_order": "none"}, "notes_on_the_results": {"notes": ["The plasma frequency is 3.59 eV in the ab plane and 4.34 along c, with a root mean square of 3.86.", "The resistivity times λ is 13.8 × 10⁻¹⁶ Ω m² in the ab plane and 11.7 along c, with a harmonic mean of 13.0."]}, "run_times": {"this_property": ["r²SCAN single point with band energies, 6 runs (4 atoms, 484 k-points): from 11 s (bands at 57 k-points) to 33 s (bands at 320 k-points) on 4 vCPUs (Intel Xeon), summing to 2.3 min.", "r²SCAN single point with band energies (4 atoms, 484 k-points, bands at 684 k-points): 14 s on 16 vCPUs (AMD EPYC).", "BoltzTraP2, band interpolation and Boltzmann transport, 4 runs (4 atoms, 8 bands): from 3 s (57 irreducible k-points) to 7 s (684 irreducible k-points) on 4 vCPUs (AMD EPYC), summing to 17 s.", "Together these used 14 vCPU-minutes."]}}